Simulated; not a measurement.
{"formula": "BaZrAs", "space_group": "P4/nmm", "property": "magnetic ground state among collinear orders", "method": {"name": "r²SCAN+rVV10", "program": "dft", "known_error": "On metals with no moment on V to Ni or in an f shell in our tests, it told rightly whether a magnet has a net moment or is an antiferromagnet in 4 of 7, gave moments to 7 of 18 that have no magnetic order, and made weak magnets' moments several times too large. Its competing phases and elements may have used any of our builds. Put on one zero, their energies agreed within 0.13 meV per atom in nine of ten, but about one magnetic run in fifty ended in another state."}, "notes": ["The moments are spins alone, and a site's is that within a sphere whose radius is about 0.4 of its atom's shortest bond."], "caution": "Some of these results are doubtful; see the notes after them.", "values": {"magnetic_order": "antiferromagnetic", "kind_of_order_is_decided_in_this_method": false, "net_moment_μB_per_formula_unit": 0.0, "site_moments_μB": {"Zr": [0.2, -0.2]}, "list_of_orders": [{"order": "parallel spins", "energy_meV_per_magnetic_atom": 0}, {"order": "the ground state's order (spins opposed in half of the Zr–Zr pairs at 3.02 Å and none at 10.63 Å)", "energy_meV_per_magnetic_atom": 4.8}, {"order": "spins opposed in half of the Zr–Zr pairs at 3.02 Å and all at 10.63 Å", "energy_meV_per_magnetic_atom": 16.1}, {"order": "no moments", "energy_meV_per_magnetic_atom": 19.4}]}, "structure": {"origin_choice": 2, "cell": {"a": 4.274, "c": 10.691}, "sites": [["Ba", "2c", 0.25, 0.25, 0.3059], ["Zr", "2a", 0.75, 0.25, 0], ["As", "2c", 0.25, 0.25, 0.8284]], "relaxed_in": "r²SCAN+rVV10", "starting_structure": "a calculated one from the Alexandria database"}, "ground_state": {"method": "r²SCAN+rVV10", "program": "dft", "energy_above_hull_meV_per_atom": 117}, "notes_on_the_results": {"notes": ["By their coarse meshes of k-points, the list's energies can be several meV off.", "The magnetic order is undecided, since the lowest states are too close to rank with confidence. The values are for one of them. Spins are opposed in half of the Zr–Zr pairs at 3.02 Å and in half at 4.27 Å. The spins form (100) layers 2.1 Å apart, two up and two down. DFT often gives a metal weak moments that the real one lacks, so this one's may not be real.", "This is the lowest state found from 11 collinear starts. The list's distances and energies, per Zr, are from rougher runs with fewer k-points, on the structure relaxed from parallel spins. With the two compared states relaxed and with the full k-points, this state lies 1.6 meV per Zr below the state with weak moments."]}}